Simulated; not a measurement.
{"formula": "CoPd12In3", "space_group": "P4/mmm", "property": "Bader charges", "method": {"name": "r²SCAN, with Bader's analysis of the density", "program": "our DFT code", "known_error": "In our tests on over 100 crystals, our DFT code's and VASP's mean charges of an element differed by 0.01 e in the median, and by about 0.3 e at most, in perchlorates, where our DFT code's match a calculation with all the electrons."}, "notes": ["Sites are numbered by element in the order of the structure's list, and are given only where an element's atoms differ by 0.05 e or more.", "A Bader charge is not an oxidation state: in a salt it's usually smaller, and in an alloy it also counts how the atoms share the space.", "Our own script averages the atoms' charges, and gives any maximum of the density on a bond between two like atoms of a non-metal or metalloid to those atoms.", "Electrons between the atoms, as in an electride, count as an atom's unless the density has a maximum there.", "The remaining notes are on the crystal's structure and ground state.", "r²SCAN puts the magnetic metals Cr, Fe and Co too low in energy beside many of their compounds, so one that has been made can seem unstable, most of all where that element is among its competing phases.", "r²SCAN can give a metal moments that are too large, or that the real one lacks, and can choose the wrong order."], "structure": {"cell": {"a": 3.977, "c": 15.723}, "sites": [["Co", "1a", 0, 0, 0], ["Pd", "1c", 0.5, 0.5, 0], ["Pd", "1d", 0.5, 0.5, 0.5], ["Pd", "2h", 0.5, 0.5, 0.2434], ["Pd", "4i", 0, 0.5, 0.1163], ["Pd", "4i", 0, 0.5, 0.3716], ["In", "1b", 0, 0, 0.5], ["In", "2g", 0, 0, 0.2446]], "relaxed_in": "r²SCAN", "starting_structure": "a calculated one from the Alexandria database"}, "values": {"mean_charges_e": {"Co": 0.57, "Pd": -0.26, "In": 0.85}, "charges_of_unlike_sites_e": {"Pd1": -0.16, "Pd2": -0.29, "Pd3": -0.28, "Pd4": -0.24, "Pd5": -0.28}, "mean_basin_volumes_Å3": {"Co": 11.2, "Pd": 16.2, "In": 14.5}}, "ground_state": {"method": "r²SCAN", "program": "our DFT code", "energy_above_hull_meV_per_atom": 37, "magnetic_order": "antiferromagnetic"}, "run_times": {"this_property": ["Our DFT code, r²SCAN single point with Bader charges (32 atoms, 324 k-points, spin-polarised): 7.7 min on 16 vCPUs (Intel Xeon)."]}}